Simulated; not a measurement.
{"formula": "Ba5IrSb2", "space_group": "Pnma", "property": "Mössbauer parameters", "of": {"nucleus": "193Ir"}, "method": {"name": "r²SCAN+rVV10", "program": "our DFT code", "known_error": "In our tests its isomer shifts missed 7 measured ones by 0.12 mm/s on average, of a range of 2.5, but none was in an alloy."}, "notes": ["The parameters are for atoms at rest. They are calculated with harder PAW data than usual. Velocities are for the γ ray of 73 keV. The splitting has the sign of eQVzz, for the ground level's tabulated quadrupole moment Q of +751 mb (Stone, IAEA, INDC(NDS)-0833, 2021).", "The isomer shift is against Ir metal, from the density at the nucleus by a straight line that is fitted to the measured shifts of 7 sites. So few sites make the known error itself unsure, and five of them are complex ions, which we calculated in salts of our own choice. We have compared this nucleus's splitting with measurement in only one oxide, where they agreed.", "Spin–orbit coupling is left out, which can move the gradients at and beside Ir and Sb. In our tests it moved some heavy elements' by next to nothing, and Bi's in Bi₂Se₃ by over half.", "In our repeats, our DFT code's and VASP's largest splittings of this nucleus differed by over a quarter in 8 of 34 crystals."], "values": {"sites": {"Ir": {"isomer_shift_mm_per_s": 2.68}}}, "structure": {"cell": {"a": 13.621, "b": 10.127, "c": 8.841}, "sites": [["Ba", "4c", 0.0024, 0.25, 0.0401], ["Ba", "4c", 0.1944, 0.25, 0.628], ["Ba", "4c", 0.2997, 0.25, 0.1448], ["Ba", "8d", 0.0726, 0.5125, 0.315], ["Ir", "4c", 0.0129, 0.25, 0.4415], ["Sb", "8d", 0.1698, 0.0049, 0.9257]], "relaxed_in": "r²SCAN+rVV10", "starting_structure": "a guess, made by putting other elements into another crystal's structure, and relaxing or resizing it with learned potentials"}, "ground_state": {"method": "r²SCAN+rVV10", "program": "our DFT code", "energy_above_hull_meV_per_atom": 0, "magnetic_order": "none"}, "notes_on_the_results": {"notes": ["By Löwdin's projections, Ir's d orbitals hold 8.34 electrons, and dxy + dx²−y² − (dxz + dyz)/2 − dz² is 0.00, with z along the axis of Vzz. These counts move charge from anions to cations, so they compare only between sites with like neighbours, and to about 0.03 electron. A positive imbalance makes Vzz more positive, but uneven p orbitals, which aren't counted, often outweigh it."]}, "run_times": {"this_property": ["Our DFT code, r²SCAN+rVV10 single point with electric field gradients, 2 runs (32 atoms, 800 eV cutoff): 3.2 min (54 k-points) and 9.5 min (90 k-points) on 16 vCPUs (Intel Xeon).", "Our DFT code, r²SCAN+rVV10 single point (32 atoms, 72 k-points): 2.2 min on 16 vCPUs (Intel Xeon).", "Together these used 4.0 vCPU-hours."]}}